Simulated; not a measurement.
{"fragment": "SiCl2N(C(CH3)(NCH3))(CH3)", "formula": "SiC4H9N2Cl2", "face": "NiSi(111)", "about": "Part of a network of reactions for the thermal atomic layer deposition of NiSi on itself. The slab was cut from the crystal at rev-vdW-DF2's lattice (a = 5.156, b = 3.364, c = 5.600 Å), and is 8.2 Å thick, with its lowest 57% of atoms held and Ni and Si outermost. In rev-vdW-DF2 it had the lowest surface energy, by only 1 to 3%, of 39 endings of 9 low-index faces that aren't polar, each in its smallest cell, at chemical potentials midway between those of the film's equilibria with its two neighbouring solids. In rev-vdW-DF2's tests of this slab with Cl, CO and an adatom, a finer k-mesh than the energies' moved an energy of adsorption by up to 0.01 eV (0.8%), a wider cell (where the site was the same) by 0.009 eV (0.7%), and more held layers by 0.03 eV (2.3%), where the percentages are of those energies' mean size.", "method": "Plane-wave PAW DFT. rev-vdW-DF2 made the structures and vibrations, from starts that learned potentials proposed, and r²SCAN+rVV10, optB88-vdW and RPBE are single points on those structures. optB88-vdW is close kin to rev-vdW-DF2, so their agreement shows little, and RPBE has no dispersion, so it binds large fragments too weakly. A star marks what is adsorbed. Each fragment is alone in its cell on a clean face, where a film that grows is crowded and rough. Energies are electronic, with no zero-point energy unless they say so. The slab is Ni42Si48, with its lowest 51 atoms held, in a cell of 1.16 nm² by 25 Å, with a dipole correction. Its k-mesh is 2×2 shifted for structures and 3×3 shifted for energies, which are extrapolated from a Gaussian smearing of 0.2 eV. Each energy had a search for lower electronic states. rev-vdW-DF2's also tested for a magnet, and the other methods have spin only where it found one. Free molecules and solids were relaxed in rev-vdW-DF2 too, in cells and meshes of their own, and each method has one cutoff for them and the slab. Atoms count as bonded within 1.22 times the sum of their covalent radii plus 0.1 Å, and hollows of different stacking aren't told apart. Wavenumbers are with the slab held still, so by the reduced mass the stretch of a bond to one of its atoms is too low, by up to about half where that atom is much the lighter.", "search": "The learned potential PET-MAD relaxed 112 starts, which were made by docking it at random sites. It then tried 96 changes to the lowest. Another learned potential relaxed 144 more starts. DFT relaxed 5 of the proposed structures.", "known_errors": ["Against 9 binding energies of H, O and small molecules on Ru, Rh and Ir, derived from measurements, the mean absolute error was 0.33 eV (29% of the mean size) in rev-vdW-DF2, 0.49 (43%) in r²SCAN+rVV10, 0.33 (29%) in optB88-vdW and 0.29 (25%) in RPBE. In rev-vdW-DF2, all of them were too strong. RPBE's error is mostly that of NH₃ and two alkanes, which it binds too weakly or not at all. In rev-vdW-DF2, 7 differences between them of over 0.2 eV (0.61 on average) were 25% off, and 100% had the right sign. So rev-vdW-DF2 missed our pass mark (0.2 eV and 25%, with differences under 50% off and 85% right in sign). Trends between faces are barely tested. No measured case had a halogen, a precursor or a large ligand, or was on Mo or a compound.", "A random 75 early fragments were searched again, about three times as hard and from another seed. In rev-vdW-DF2 that found a state over 0.1 eV lower (3% of a mean formation energy) in 6 of them, by at most 0.8 eV. The larger ones among them had had about 50 to 65 starts on PET-MAD, where later ones have 112."], "first_starts_that_became_something_else_on_PET-MAD": {"SiClN(C(CH3)(NCH3))(CH3)* + Cl*": 12, "[CH3][N]1[C]2([CH3])[N]([CH3])[Si]12[Cl]* + Cl*": 5, "SiN(C(CH3)(NCH3))(CH3)* + 2 Cl*": 3, "cyclo[C(CH3)N(CH3)SiCl2N(CH3)]*": 2, "others": 3}, "formation_energy_eV": {"reaction": "4 CH4(g) + 2 NH3(g) + SiH4(g) + 2 HCl(g) → SiCl2N(C(CH3)(NCH3))(CH3)* + 9.5 H2(g)", "rev-vdW-DF2": -0.05, "r²SCAN+rVV10": 0.21, "optB88-vdW": -0.19, "RPBE": 3.31, "range": "3.50 eV, 372% of their mean size (0.40 eV without RPBE)", "signs": "differ"}, "in_rev-vdW-DF2": {"bonded": "N to 1 Si (×2); C to 1 Si; Si to 1 Ni and 1 Si", "bonds_to_the_slab_Å": {"N5–Si(s)": [1.78], "C6–Si(s)": [2.02], "N11–Si(s)": [2.0], "Si16–Ni(s)": [2.23], "Si16–Si(s)": [2.73]}, "own_bonds_Å": {"C1–N5": 1.46, "N5–C6": 1.46, "C6–C7": 1.52, "C6–N11": 1.57, "N11–C12": 1.48, "N11–Si16": 1.91, "Si16–Cl17": 2.1, "Si16–Cl18": 2.13}, "bader_charge_e": -1.49, "bader_charges_e": {"C1": 0.33, "N5": -1.4, "C6": 0.04, "C7": 0.02, "N11": -1.46, "C12": 0.28, "Si16": 1.96, "Cl17": -0.73, "Cl18": -0.74}, "work_function_eV": {"clean": 4.92, "with_it": 4.53}, "d_band_centre_of_the_bonded_atoms_when_clean_eV": -2.02, "largest_move_of_a_slab_atom_Å": 0.3, "poses_and_their_eV_above_it_on_the_structures_mesh": [["N to 1 Si (×2); C to 1 Si; Si to 1 Ni and 1 Si", 0.0], ["N to 2 Si; C to 1 Si; Si to 1 Ni", 0.03], ["N to 1 Si; Si to 1 Ni", 0.06], ["N to 1 Si; C to 1 Si; Si to 1 Si", 0.27]], "structure_Å": "C1 0.00 0.00 2.46; H2 -0.69 0.83 2.21; H3 -0.15 -0.29 3.50; H4 1.03 0.38 2.36; N5 -0.15 -1.14 1.55; C6 -1.38 -1.92 1.57; C7 -2.31 -1.54 2.72; H8 -1.85 -1.73 3.71; H9 -2.55 -0.47 2.64; H10 -3.26 -2.08 2.65; N11 -0.98 -3.43 1.63; C12 -1.92 -4.29 2.38; H13 -2.94 -4.13 2.02; H14 -1.86 -4.08 3.46; H15 -1.65 -5.35 2.22; Si16 0.90 -3.59 1.94; Cl17 1.51 -2.62 3.69; Cl18 0.99 -5.58 2.69; Si(s) 0.75 -1.12 0.02; Si(s) -2.35 -1.72 -0.19; Si(s) -0.66 -4.00 -0.26; Ni(s) 1.56 -3.37 -0.19"}, "run_times": ["a search for a fragment's poses with the learned potential PET-MAD (108 atoms): 724 s on 16 vCPUs (AMD EPYC).", "relaxations with a learned potential, and not DFT (108 atoms): 29 s on one shared H100.", "rev-vdW-DF2 relaxation of a slab, 6 runs (90 to 108 atoms): 40 to 415 s each on 16 vCPUs (AMD EPYC).", "rev-vdW-DF2 single point on a slab, with a search for lower electronic states, 4 runs (90 to 108 atoms): 27 to 932 s each on 16 vCPUs (AMD EPYC, Intel Xeon).", "r²SCAN+rVV10 single point on a slab, with a search for lower electronic states, 2 runs (90 to 108 atoms): 126 to 154 s each on 16 vCPUs (AMD EPYC).", "optB88-vdW single point on a slab, with a search for lower electronic states, 2 runs (90 to 108 atoms): 44 to 59 s each on 16 vCPUs (AMD EPYC).", "RPBE single point on a slab, with a search for lower electronic states, 2 runs (90 to 108 atoms): 29 to 46 s each on 16 vCPUs (AMD EPYC).", "rev-vdW-DF2 force constants of an adsorbate by finite differences in the DFT code, 3 runs (108 atoms): 450 to 681 s each on 16 vCPUs (AMD EPYC)."]}